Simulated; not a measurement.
{"step": "HCOOH* → CHOH* + O*", "covered_by": "(CH3)3CN*, 3 in the cell, or 1.7 a nm²", "face": "Mo(110)", "about": "Part of a network of reactions for the thermal atomic layer deposition of Mo on itself. The slab was cut from the crystal at rev-vdW-DF2's lattice (a = 3.149 Å), and is 6.7 Å thick, with its lowest 50% of atoms held. In rev-vdW-DF2's tests of this slab with Cl, CO and an adatom, a finer k-mesh than the energies' moved an energy of adsorption by up to 0.03 eV (1.5%), a wider cell (where the site was the same) by 0.02 eV (0.8%), and more held layers by 0.02 eV (0.9%), where the percentages are of those energies' mean size. ", "method": "Plane-wave PAW DFT in our DFT code. rev-vdW-DF2 made the structures and vibrations, from starts that learned potentials proposed, and r²SCAN+rVV10, optB88-vdW and RPBE are single points on those structures. optB88-vdW is close kin to rev-vdW-DF2, so their agreement shows little. RPBE has no dispersion, so it binds large fragments too weakly, to the slab and to each other. A star marks what is adsorbed. Energies are electronic, with no zero-point energy unless they say so. PET-MAD ran with D3 dispersion. The slab is Mo100, with its lowest 50 atoms held, in a cell of 1.75 nm² by 25 Å, with a dipole correction. Its k-mesh is 2×2 shifted for structures and 3×3 for energies, which are extrapolated from a Gaussian smearing of 0.2 eV. Each energy had a search for lower electronic states. rev-vdW-DF2's also tested for a magnet, and the other methods have spin only where it found one. In a bond or a structure the slab's atoms are marked (s) and the layer's (l), and z is from the slab's highest atom under the layer alone. Atoms count as bonded within 1.22 times the sum of their covalent radii plus 0.1 Å, and hollows of different stacking aren't told apart. Wavenumbers are with the slab held still, so by the reduced mass the stretch of a bond to one of its atoms is too low, by up to about half where that atom is much the lighter. The layer is held still too, so the stretch of a heavy atom's bond to one of its light atoms can be several times too low. The layer's copies are spectators, and whatever the equation names is added to them. Every structure has that same count, which stay whole on the slab but are arranged anew, and its energy is taken against the layer alone, as its own search arranged it, which needn't be the lowest way. What is added can squeeze the spectators into the rest of a small cell, which can cost more than on a wide face at this coverage. Only a metal atom that is added, bare or in a complex, may bond to spectators, and not if one of its ligands is their like. Any other bond to one counts as another species, and so as another step. Whether such a layer would form, or last at a process's temperature, isn't tested here. Each reactant and product is at its lowest found, in a cell of its own with the whole layer.", "the_layer_alone_in_rev-vdW-DF2": {"copies_by_their_bonds": {"N to 3 Mo": 3}}, "search": "The learned potential PET-MAD began 18 scans and 40 guesses with the bonds half made, tried tops in 64 further arrangements of the spectators, and refined the lowest. DFT tried 3 of its lowest paths, and a lower one may exist. Moves between sites, of the spectators too, are taken to be faster than the step.", "known_errors": ["Against 15 barriers of small molecules on Ru, Rh, Ir and NiAl, derived from measurements (three are those of functionals that match molecular beams, one of them RPBE), the mean absolute error was 0.41 eV (46% of the mean size) in rev-vdW-DF2, 0.50 (55%) in r²SCAN+rVV10, 0.35 (39%) in optB88-vdW and 0.16 (18%) in RPBE. On average rev-vdW-DF2 put the 7 from the gas 0.56 eV (77%) too low, the 5 splittings on the surface 0.29 eV (31%) too low and the 3 recombinations 0.28 eV (22%) too high. In rev-vdW-DF2, 29 differences between them of over 0.2 eV (0.87 on average) were 58% off, and 86% had the right sign. So rev-vdW-DF2 missed our pass mark (0.2 eV and 25%, with differences under 50% off and 85% right in sign). RPBE met it. Trends between faces are barely tested. No measured case had a halogen, a precursor or a large ligand, or was on Mo or a silicide.", "That check is of clean faces. Among spectators only two values were checked, water's binding among O on Ru and CO's barrier to burning among O on Rh (with 0.44 of a layer, against the measured 0.5), and the mean absolute error was 0.18 eV (20% of the mean size) in rev-vdW-DF2, 0.33 (37%) in r²SCAN+rVV10, 0.18 (21%) in optB88-vdW and 0.27 (30%) in RPBE. These are too few for a pass.", "A lower arrangement may exist. A fragment that is no step's reactant has seldom had such a start.", "Of 161 random states and tops on covered faces, a search twice as long from another seed found one lower by over 0.1 eV for 29 (18%), by 1.12 eV at most, and only a higher one for 25. It found one for 1 of the 2 that had none.", "In 14 random cases with no spin in the narrower cells, VASP's r²SCAN+rVV10 gave the saddles' heights over their two ends within 0.008 eV of this program's on average (1.0% of their mean size), and 0.04 eV at worst."], "outcome": "The top is a saddle that was converged on DFT's forces, with a negative curvature along its mode. DFT relaxations from its two sides gave the structures before and after it. Those could stop at 0.05 eV/Å, so either may be a shelf and no true minimum.", "top_above_the_reactants_eV": {"covered": {"rev-vdW-DF2": 0.41, "r²SCAN+rVV10": 0.42, "optB88-vdW": 0.39, "RPBE": 0.41, "range": "0.03 eV, 7% of their mean size (0.03 eV without RPBE)"}, "clean": {"rev-vdW-DF2": 0.38, "r²SCAN+rVV10": 0.4, "optB88-vdW": 0.36, "RPBE": 0.39}}, "top_above_the_free_molecule_eV": {"covered": {"rev-vdW-DF2": -1.33, "r²SCAN+rVV10": -1.56, "optB88-vdW": -1.39, "RPBE": -0.24, "range": "1.32 eV, 117% of their mean size (0.23 eV without RPBE)", "signs": "agree"}, "clean": {"rev-vdW-DF2": -1.31, "r²SCAN+rVV10": -1.54, "optB88-vdW": -1.36, "RPBE": -0.28}}, "top_above_the_products_eV": {"covered": {"rev-vdW-DF2": 1.62, "r²SCAN+rVV10": 1.74, "optB88-vdW": 1.55, "RPBE": 1.65, "range": "0.19 eV, 12% of their mean size (0.19 eV without RPBE)"}}, "reaction_energy_eV": {"covered": {"rev-vdW-DF2": -1.21, "r²SCAN+rVV10": -1.32, "optB88-vdW": -1.17, "RPBE": -1.25, "range": "0.15 eV, 12% of their mean size (0.15 eV without RPBE)", "signs": "agree"}}, "rise_of_the_top_from_the_clean_face_eV": {"rev-vdW-DF2": -0.01, "r²SCAN+rVV10": -0.02, "optB88-vdW": -0.03, "RPBE": 0.05, "range": "0.08 eV, of values near zero (0.02 eV without RPBE)", "signs": "too near zero to tell"}, "rates": {"about": "By transition-state theory, at kT/h over the highest in free energy of the top and the two sides, with no tunnelling, diffusion or count of equivalent paths. Where two fragments meet, a constant is per site, and is to be multiplied by both coverages. The adsorbate's atoms vibrate harmonically on a rigid slab, with imaginary modes and those under 50 cm⁻¹ raised to that, which understates the entropy of what is loosely bound. They leave out the layer's own vibrations and the entropy of its arrangements.", "°C": [200, 300, 400], "forward": {"rev-vdW-DF2_zero_point_change_to_the_top_eV": -0.05, "rev-vdW-DF2_prefactor_over_the_top_at_300_°C_per_s": "8.3e+12", "log10_rate_constant_per_s": {"rev-vdW-DF2": [9.0, 9.8, 10.3], "r²SCAN+rVV10": [8.9, 9.7, 10.2], "optB88-vdW": [9.2, 9.9, 10.4], "RPBE": [9.0, 9.8, 10.3], "range": [0.3, 0.2, 0.2], "range_without_RPBE": [0.3, 0.2, 0.2]}}, "backward": {"rev-vdW-DF2_zero_point_change_to_the_top_eV": 0.04, "rev-vdW-DF2_prefactor_over_the_top_at_300_°C_per_s": "5.5e+12", "log10_rate_constant_per_s": {"rev-vdW-DF2": [-4.9, -1.8, 0.3], "r²SCAN+rVV10": [-6.2, -2.9, -0.6], "optB88-vdW": [-4.2, -1.2, 0.8], "RPBE": [-5.3, -2.1, 0.1], "range": [2.0, 1.7, 1.4], "range_without_RPBE": [2.0, 1.7, 1.4]}}, "from_the_gas": {"about": "Of an ideal gas that is trapped at every collision, and then either leaves or takes this step, on 15 sites a nm². It assumes a free way to where the path begins, which may be a ready hole in the layer, so the real chance may be orders of magnitude lower.", "collisions_per_site_and_s_at_10_Pa": [12000.0, 11000.0, 10000.0], "log10_chance_per_collision_if_the_way_in_is_free": {"rev-vdW-DF2": [0.0, 0.0, 0.0], "r²SCAN+rVV10": [0.0, 0.0, 0.0], "optB88-vdW": [0.0, 0.0, 0.0], "RPBE": [-2.2, -2.6, -2.8], "range": [2.2, 2.6, 2.8], "range_without_RPBE": [0.0, 0.0, 0.0]}}}, "in_rev-vdW-DF2": {"apart": {"HCOOH*": "O to 2 Mo; C to 1 Mo; O to 1 Mo", "CHOH*": "C to 3 Mo; H to 1 Mo; O to 1 Mo", "O*": "O to 3 Mo"}, "along_the_path": {"before": {"eV_against_the_top_on_the_structures_mesh": -0.4, "parting_O1–C2_Å": 1.42, "bonded": "O to 2 Mo; C to 1 Mo; O to 1 Mo"}, "top": {"eV_against_the_top_on_the_structures_mesh": 0.0, "parting_O1–C2_Å": 1.93, "bonded": "O to 3 Mo; C to 1 Mo; O to 1 Mo"}, "after": {"eV_against_the_top_on_the_structures_mesh": -1.5, "parting_O1–C2_Å": 2.89, "bonded": "O to 3 Mo; C to 3 Mo; O to 1 Mo"}}, "at_the_top": {"bonds_to_the_slab_Å": {"O1–Mo(s)": [2.06, 2.07, 2.26], "C2–Mo(s)": [2.09], "O4–Mo(s)": [2.35]}, "own_bonds_Å": {"C2–H3": 1.1, "C2–O4": 1.37, "O4–H5": 0.98}, "bader_charge_e": -1.17, "bader_charges_e": {"O1": -1.03, "C2": 0.37, "H3": 0.06, "O4": -1.14, "H5": 0.57}, "work_function_eV": {"the_layer_alone": 3.92, "with_it": 3.61}, "wavenumbers_cm-1": "330i 161 190 276 282 376 419 471 502 866 1048 1122 1303 2967 3453", "to_the_nearest_spectators_Å": ["H3–H(l) 3.09", "O4–H(l) 3.19", "C2–H(l) 3.25"], "structure_Å": "O1 0.00 0.00 1.28; C2 1.75 0.35 2.03; H3 1.37 0.78 2.97; O4 2.21 -0.93 2.20; H5 1.75 -1.45 2.90; Mo(s) -1.23 1.06 -0.01; Mo(s) -0.24 -1.58 -0.02; Mo(s) 1.58 1.08 0.08; Mo(s) 2.56 -1.62 -0.02; H(l) -0.14 3.47 2.72; H(l) 5.29 -0.85 3.02; H(l) 2.93 3.26 2.84"}}, "notes": ["Some of the clean face's values are from a cell of another width."], "doubts": ["The barrier to getting through the layer from the gas has no estimate here, and may be what limits this step."], "run_times": ["a search for a fragment's layers with the learned potential PET-MAD (226 atoms): 4,236 s on 16 vCPUs (AMD EPYC).", "anneals by molecular dynamics, and relaxations with a learned potential, and not DFT (142 atoms): 165 s on one shared H100.", "relaxations with a learned potential, and not DFT (142 atoms): 2 s on one shared H100.", "rev-vdW-DF2 relaxation of a slab in our DFT code, 4 runs (142 atoms): 279 to 338 s each on 16 vCPUs (AMD EPYC).", "rev-vdW-DF2 single point on a slab in our DFT code, with a search for lower electronic states, 2 runs (142 atoms): 83 to 881 s each on 16 vCPUs (AMD EPYC).", "a search for a fragment's poses with the learned potential PET-MAD (105 atoms): 440 s on 16 vCPUs (AMD EPYC).", "a search for a step's saddles with the learned potential PET-MAD, 2 runs (105 to 147 atoms): 1,589 to 1,648 s each on 16 vCPUs (AMD EPYC).", "a search for a fragment's poses among spectators with the learned potential PET-MAD (147 atoms): 764 s on 16 vCPUs (AMD EPYC).", "rev-vdW-DF2 search for a saddle and its ends in our DFT code, with the learned potential PET-MAD choosing the steps (147 atoms): 2,374 s on 16 vCPUs (Intel Xeon).", "r²SCAN+rVV10 single point on a slab in our DFT code, with a search for lower electronic states, 2 runs (142 to 147 atoms): 296 to 375 s each on 16 vCPUs (AMD EPYC).", "optB88-vdW single point on a slab in our DFT code, with a search for lower electronic states, 2 runs (142 to 147 atoms): 107 to 133 s each on 16 vCPUs (AMD EPYC).", "RPBE single point on a slab in our DFT code, with a search for lower electronic states, 2 runs (142 to 147 atoms): 97 to 118 s each on 16 vCPUs (AMD EPYC).", "a run of our DFT code that needed more memory (147 atoms): 265 s on 16 vCPUs (AMD EPYC).", "rev-vdW-DF2 single point on a slab in our DFT code, with a search for lower electronic states (147 atoms): 246 s on 32 vCPUs (AMD EPYC).", "rev-vdW-DF2 force constants of an adsorbate by finite differences in our DFT code (147 atoms): 2,021 s on 16 vCPUs (Intel Xeon)."]}